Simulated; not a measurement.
{"formula": "Mg4GaSn", "space_group": "C2/m", "property": "electric field gradients and quadrupole couplings", "method": {"name": "r²SCAN", "program": "dft", "known_error": "In our tests on 74 crystals, 83 quadrupole couplings of various elements lay typically 10% from the measured ones, and within 25% four times in five, though small ones can be far off."}, "notes": ["The gradients are for atoms at rest. Vzz is the tensor's principal value of largest size. A coupling is the size of eQVzz/h, for the isotope's tabulated quadrupole moment Q (Stone, IAEA, INDC(NDS)-0833, 2021). A site's number counts its element's sites in the structure's order.", "Spin–orbit coupling is left out, which can move the gradients at and beside Sn. In our tests it moved some heavy elements' by next to nothing, and Bi's in Bi₂Se₃ by over half."], "caution": "Some of these results are doubtful; see the notes after them.", "values": {"sites": {"Mg1": {"Vzz_1e21_V_per_m2": -0.11, "asymmetry": 0.27, "isotope": "25Mg", "quadrupole_coupling_size_MHz": 0.522, "highest_NQR_line_MHz": 0.154}, "Mg2": {"Vzz_1e21_V_per_m2": -0.06, "asymmetry": 0.35, "isotope": "25Mg", "quadrupole_coupling_size_MHz": 0.307, "highest_NQR_line_MHz": 0.09}, "Ga": {"Vzz_1e21_V_per_m2": 4.88, "asymmetry": 0.47, "Vzz_axis": "along c (towards a neighbouring Sn)", "isotope": "69Ga", "quadrupole_coupling_size_MHz": 20.2, "highest_NQR_line_MHz": 10.5}, "Sn": {"Vzz_1e21_V_per_m2": -9.02, "asymmetry": 0.5}}}, "structure": {"cell": {"a": 9.871, "b": 4.299, "c": 6.428, "beta": 109.62}, "sites": [["Mg", "4i", 0.3349, 0, 0.1627], ["Mg", "4i", 0.3399, 0, 0.6793], ["Ga", "2a", 0, 0, 0], ["Sn", "2c", 0, 0, 0.5]], "relaxed_in": "r²SCAN", "starting_structure": "a calculated one from the Alexandria database"}, "ground_state": {"method": "r²SCAN", "program": "dft", "energy_above_hull_meV_per_atom": 129, "magnetic_order": "none"}, "notes_on_the_results": {"notes": ["By Löwdin's projections, Ga's p orbital along the axis of Vzz holds 0.80 electrons, and the two across it 1.18 each on average. These counts move charge from anions to cations, so they compare only between sites with like neighbours, and to about 0.03 electron. In our tests such counts followed large changes of a gradient, but not always those of about 10%.", "At Mg1, Mg2 and Sn, a coarser mesh of k-points may change the gradient by up to a quarter, or by 0.04 × 10²¹ V/m² where it is small."]}, "run_times": {"this_property": ["r²SCAN single point with electric field gradients, 2 runs (6 atoms): 16 s (1,470 k-points) and 44 s (3,159 k-points) on 16 vCPUs (Intel Xeon).", "r²SCAN single point (6 atoms, 784 k-points): 41 s on 4 vCPUs (Intel Xeon).", "Together these used 19 vCPU-minutes."]}}